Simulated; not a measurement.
{"formula": "GdN", "space_group": "Fm-3m", "property": "relaxed structure and ground state", "method": {"name": "LDA", "program": "dft", "in_general": "The crystal is relaxed with density functional theory in a plane-wave PAW code, using LDA, the local density approximation, with spin. DFT starts from a learned potential's guess (PET-MAD or PET-OMat) where that lies near the starting structure, and from the starting structure too where the guess goes far. A few collinear magnetic orders are tried wherever a moment survives, and the relaxation keeps the starting symmetry unless such an order lowers it. All this is at 0 K, for perfectly ordered crystals, without zero-point energy, spin–orbit coupling, a Hubbard U or long-range dispersion forces.", "caveats": ["Its PAW files were made for PBE, and in tests two programs' LDA formation energies typically differed by 0.01 eV per atom, and by 0.02 in oxides."]}, "caution": "Some of these results are doubtful; see the notes after them.", "values": {"volume_Å3_per_atom": 14.54, "density_g_per_cm3": 9.78, "formation_energy_eV_per_atom": -1.896, "band_gap_eV": 0.0, "magnetic_order": "ferromagnetic", "net_spin_moment_μB_per_formula_unit": 6.99, "largest_atomic_spin_moment_μB": 6.83}, "structure": {"cell": {"a": 4.881}, "sites": [["Gd", "4a", 0, 0, 0], ["N", "4b", 0.5, 0.5, 0.5]], "relaxed_in": "LDA", "starting_structure": "a measured one from the Crystallography Open Database", "before_relaxation": {"space_group": "Fm-3m", "cell": {"a": 4.999}, "sites": [["Gd", "4a", 0, 0, 0], ["N", "4b", 0.5, 0.5, 0.5]]}}, "measured": ["Measured at an unlisted temperature: a = 4.999 Å (Wyckoff, Crystal Structures, volume 1, 1963; COD 9008638). The relaxed volume is 6.9% smaller."], "notes_on_the_results": {"notes": ["Relaxed GdN: space group Fm-3m, 2 atoms in the primitive cell, 14.54 Å³ per atom, 9.78 g/cm³", "Neighbours: Gd has 6 N at 2.44 Å and 12 Gd at 3.45 Å [GdN₆ octahedron]. N has 6 Gd at 2.44 Å.", "Formation energy: −1.896 eV per atom, from hcp Gd (space group P6_3/mmc, antiferromagnetic in LDA, unlike the real metal) and N₂ molecules.", "Magnetism: undecided, since the lowest states are too close to rank with confidence. One has opposed spins and no net moment, and the results here are for another, which is ferromagnetic, with a net moment of 6.99 μB per formula unit (μ₀M = 2.803 T). The pairs that N bridges at over 140° are Gd–N–Gd at 4.88 Å (180°). The moments within atomic spheres, whose radii are about 0.4 of each atom's shortest bond and so grow with it, are Gd 6.83, N −0.08 μB.", "This is the lowest state found from seven collinear starts. On the structure relaxed from parallel spins, rougher runs with fewer k-points give the states these energies in meV per Gd, by the share of Gd–Gd pairs that are opposed: parallel, 0; 1/3 at 3.45 Å and 1/3 at 4.88 Å, +3.7; 2/3 at 3.45 Å and none at 4.88 Å, +4.3; 1/4 at 3.45 Å and half at 4.88 Å, +6.4; half at 3.45 Å and all at 4.88 Å, +10.6. With each relaxed and with the full k-points, the best other state lies 3.8 meV per Gd higher. The list leaves out further states, from +9.0 up.", "Band gap (LDA): none, as the valence and conduction bands overlap, by at least 0.56 eV. The density of states at the Fermi level, averaged over about 0.1 eV, is 0.07 per eV per atom. Its spin polarisation is 48%, in favour of the majority spin. It isn't a half-metal: the minority spin has a gap of 0.75 eV, but the Fermi level lies 0.13 eV above it."]}, "run_times": {"this_calculation": ["LDA single point, 8 runs (spin-polarised): from 1 s (2 atoms, 7×7×7 k-mesh) to 13 s (8 atoms, 432 k-points, light settings) on 4 vCPUs (AMD EPYC), summing to 44 s.", "LDA single point (8 atoms, 2,048 k-points, spin-polarised): 7 s on 16 vCPUs (AMD EPYC).", "LDA relaxation, 3 runs (2 atoms, spin-polarised, 4 steps): from 7 s (15×15×15 k-mesh) to 13 s (8,192 k-points) on 4 vCPUs (AMD EPYC), summing to 33 s.", "LDA relaxation, 2 runs (spin-polarised, 5 steps): 28 s (8 atoms, 2,048 k-points) and 32 s (4 atoms, 4,096 k-points) on 16 vCPUs.", "LDA single point with band energies, 5 runs (2 atoms, 8,192 k-points, spin-polarised): from 4 s (bands at 13 k-points) to 8 s (bands at 693 k-points) on 4 vCPUs (AMD EPYC), summing to 26 s.", "Together these used 25 vCPU-minutes."]}}